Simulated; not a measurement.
{"material": "amorphous SiO₂/largely crystalline HfO₂ with an oxide layer of 50% Ti and 50% U", "family": "dipole layers between amorphous silica and largely crystalline hafnia", "design": {"dopant": "U", "codopant": "Ti", "share": 50}, "added_cations_1e14_per_cm2": {"Ti": 3.63, "U": 3.63}, "method": "Learned potentials made this structure. NEP89 quenched the two films, and PET-MAD relaxed them, and then, with every mass set to 25 u, melted the middle of the stack at 5000 K, held it at 3200 K for 4.5 ps, cooled it to 1400 K in 9 ps and then to 100 K, and relaxed it. r²SCAN at 500 eV (PAW, Γ point, dipole correction) then relaxed it for up to 12 steps, towards 0.12 eV/Å. Atoms tagged 0 stayed where the potentials put them, and those tagged 2 moved as one body. The undoped stacks' and crystalline oxides' values were calculated beforehand in the DFT code, with the same PAW files. A threshold shift is the vacuum step of a blank, which is the same stack with a layer of HfO₂, less this stack's.", "check_against_measurements": "This method missed its check: for six elements, differences between mean shifts were 0.32 V off, where 0.25 was allowed and predicting no change gives 0.44. That supports a large change's direction, and not its size. The other quantities are unchecked. Measured with Ti alone, in other stacks: about +0.25 V for 1 nm of its oxide (Maeng et al., Applied Physics Letters 96, 082905, 2010). No measured shift was compared for U.", "limits": "There is no silicon channel, gate metal or fixed charge, and the layer was put at the interface by hand. The potentials have no explicit long-range electrostatics. PET-MAD's energies favour large dipoles more than r²SCAN's do, so it probably exaggerates differences between layers. The slab's free faces can set its gap. The melt's height is fixed by an assumed volume for each oxide, which the added thickness mostly repeats.", "note": "This is one small glass. Its step scatters from glass to glass by 0.6 to 1.2 V, depending on the layer, so only the mean of many is a prediction. A state's shares are as the DFT code divides it among the atoms, and another division would give other shares.", "zero_of_the_shifts": "The blank only adds HfO₂ to HfO₂, which should shift nothing, yet its vacuum step lies 0.26 ± 0.05 V from that of the stack with no layer, for an unknown cause. So the zero of these shifts is unsure by about that much, and those from the blank were mostly more negative than the measured ones. This layer's mean shift is negative from the blank and positive from the stack with no layer, so the calculation doesn't show which way it moves a threshold.", "threshold_shift_of_all_cells_V": {"mean": -0.193, "standard_error": 0.068, "cells": 116, "mean_from_the_stack_with_no_layer": 0.072}, "r2SCAN": {"vacuum_step_hafnia_less_silica_eV": -1.118, "slab_gap_eV": 1.665, "highest_filled_state_shares": {"O": 0.95, "Si": 0.0, "Hf": 0.05, "U": 0.0, "Ti": 0.0}, "lowest_empty_state_shares": {"O": 0.12, "Si": 0.0, "Hf": 0.0, "U": 0.88, "Ti": 0.0}, "threshold_shift_V": -0.251, "largest_force_left_eV_per_angstrom": 0.231, "dopants": {"Ti": {"effective_coordination_number": 4.31, "oxygen_bond_angstrom": 1.865, "share_of_its_oxygens_on_Si": 0.14, "share_of_its_oxygens_on_Hf": 0.5}, "U": {"effective_coordination_number": 3.57, "oxygen_bond_angstrom": 1.947, "share_of_its_oxygens_on_Si": 0.12, "share_of_its_oxygens_on_Hf": 0.38}}, "Si_O_Si_bridges": 46, "oxygens_on_one_Si": 4, "O_O_bonds": 0}, "structure_from_the_learned_potentials": {"cell_angstrom": [10.5, 10.5, 30.0], "elements": "O O Si O O O O Si Si O O Si O O O Si O O Si Si Si O O Si O O O Si O O Si Si O O O O O Si Si O O O Si Si O O Si O O Si O O O O O O O O O Si O Si Si O O O O Si Si O O Si Hf O O O Hf Hf O O O Hf O Hf O Hf Hf O O Hf Hf O O O O Hf O O O O Hf Hf O Hf Hf O O O O O O O O O Hf Hf Hf Hf O O O O O Hf O O Hf O O O O Hf O O O Hf Hf O O O Hf O O O U O Ti O O Ti O O Ti O O O U U U O O O O O O O O O O O O Ti", "tags": "1000101110101100011011011111001100111011010100010001010111100101000010001122121211112122222221222112121221121122111212221221111111121222112212211111111111111111111111111111", "positions_angstrom": [[9.369, 2.929, 13.187], [0.514, 7.755, 8.121], [7.578, 5.099, 6.159], [5.448, 2.96, 7.513], [9.831, 0.152, 11.329], [6.96, 9.418, 5.942], [9.208, 5.203, 12.004], [8.816, 3.619, 11.832], [2.6, 0.558, 9.597], [1.35, 4.02, 5.575], [9.314, 7.956, 11.793], [0.034, 3.964, 6.559], [1.208, 1.364, 9.811], [2.272, 10.054, 15.666], [3.249, 5.728, 5.805], [6.077, 6.374, 8.413], [7.47, 6.648, 5.585], [9.857, 6.308, 9.824], [10.118, 1.295, 10.176], [3.808, 7.034, 6.569], [6.037, 2.763, 10.89], [7.184, 3.681, 11.603], [5.039, 7.69, 5.74], [6.275, 9.087, 13.194], [2.806, 2.43, 17.522], [7.051, 1.604, 10.342], [5.024, 1.931, 11.876], [3.906, 4.938, 13.167], [6.71, 7.757, 7.846], [0.316, 5.029, 7.751], [6.779, 0.095, 9.821], [4.579, 0.372, 11.703], [4.504, 6.445, 7.943], [2.979, 3.756, 7.646], [7.684, 9.796, 12.743], [3.071, 0.224, 11.129], [9.595, 2.778, 10.638], [4.164, 3.02, 8.47], [9.928, 6.514, 11.419], [9.242, 5.083, 18.622], [4.05, 3.232, 5.322], [1.929, 5.897, 9.572], [5.555, 2.891, 5.907], [8.737, 9.451, 11.539], [9.461, 0.794, 8.753], [3.743, 1.508, 8.879], [9.966, 0.881, 7.224], [7.889, 9.478, 10.155], [0.534, 10.145, 6.911], [2.902, 4.169, 6.055], [2.411, 9.718, 8.65], [6.066, 6.35, 10.023], [6.595, 4.036, 5.395], [4.465, 3.898, 14.271], [0.008, 2.388, 6.947], [6.035, 7.878, 12.152], [5.225, 5.462, 12.392], [2.865, 4.659, 11.896], [3.658, 7.049, 11.127], [0.559, 6.25, 8.762], [9.084, 4.483, 5.993], [5.256, 6.716, 11.378], [1.488, 8.949, 7.565], [4.991, 3.536, 9.848], [8.576, 0.774, 6.413], [6.12, 1.372, 5.732], [6.996, 5.216, 7.694], [7.029, 0.372, 6.668], [2.386, 6.017, 11.118], [2.605, 8.134, 6.679], [6.599, 0.377, 8.292], [6.583, 7.89, 6.222], [6.965, 1.795, 18.615], [5.263, 8.804, 20.151], [6.5, 5.495, 24.67], [1.581, 0.247, 22.864], [1.468, 8.953, 19.145], [2.692, 8.994, 23.146], [9.668, 10.457, 15.36], [9.358, 3.745, 22.665], [1.38, 4.936, 17.494], [7.07, 5.487, 19.059], [8.815, 1.989, 20.959], [9.362, 3.915, 20.459], [4.058, 1.997, 24.634], [10.127, 5.774, 16.855], [0.106, 0.244, 24.251], [4.111, 0.248, 22.67], [9.306, 1.997, 24.625], [2.695, 1.997, 23.154], [7.942, 5.494, 23.142], [9.305, 5.5, 24.621], [6.502, 8.99, 24.67], [7.434, 3.526, 19.483], [1.249, 1.995, 24.678], [5.357, 0.241, 24.255], [4.108, 3.744, 22.67], [0.774, 3.459, 19.732], [4.465, 1.385, 15.662], [6.827, 3.742, 22.863], [1.472, 5.558, 19.448], [5.355, 7.242, 24.248], [4.344, 8.57, 16.975], [5.356, 3.743, 24.256], [7.944, 1.994, 23.148], [2.808, 5.562, 20.98], [7.838, 7.395, 19.16], [1.578, 3.745, 22.864], [3.04, 1.782, 20.854], [1.165, 7.376, 16.12], [9.356, 7.244, 22.659], [6.828, 0.243, 22.86], [8.069, 5.542, 20.997], [1.974, 2.814, 14.564], [4.21, 0.112, 20.545], [0.103, 3.745, 24.253], [6.919, 9.189, 19.172], [2.692, 5.496, 23.148], [1.248, 5.497, 24.672], [9.36, 0.248, 22.663], [4.967, 10.092, 13.083], [4.106, 7.242, 22.664], [6.501, 1.991, 24.674], [4.032, 7.144, 20.547], [2.692, 7.291, 19.05], [0.156, 8.842, 20.668], [9.532, 0.135, 20.651], [6.007, 0.921, 20.163], [0.181, 2.572, 16.282], [2.848, 9.027, 21.012], [7.303, 2.631, 14.727], [0.103, 7.244, 24.245], [8.105, 9.087, 20.983], [1.575, 7.245, 22.853], [4.058, 8.993, 24.62], [7.942, 8.994, 23.14], [1.962, 1.937, 19.204], [8.31, 1.515, 17.02], [6.826, 7.244, 22.853], [1.25, 8.992, 24.67], [9.41, 7.196, 20.484], [9.307, 8.995, 24.616], [4.056, 5.497, 24.626], [0.619, 0.532, 19.519], [2.676, 3.792, 15.89], [3.061, 10.446, 18.78], [9.003, 10.227, 17.039], [1.021, 6.506, 11.939], [8.545, 4.404, 16.102], [1.322, 6.688, 14.412], [6.11, 3.169, 17.215], [0.434, 5.228, 14.971], [7.255, 7.464, 15.926], [0.749, 8.372, 13.916], [0.129, 9.459, 17.51], [0.224, 7.142, 18.789], [6.302, 4.379, 15.731], [4.256, 10.291, 16.465], [9.175, 2.493, 15.237], [8.364, 0.151, 18.972], [5.376, 5.94, 19.827], [5.872, 0.173, 17.816], [7.632, 8.965, 17.124], [5.417, 10.113, 10.529], [6.655, 5.873, 14.66], [3.03, 5.993, 14.087], [8.953, 7.162, 15.8], [4.013, 4.803, 16.688], [6.356, 8.64, 14.736], [0.096, 5.608, 20.915], [6.616, 6.135, 17.144], [0.737, 9.202, 15.538]]}, "structure_after_r2SCAN": {"cell_angstrom": [10.5, 10.5, 30.0], "elements": "O O Si O O O O Si Si O O Si O O O Si O O Si Si Si O O Si O O O Si O O Si Si O O O O O Si Si O O O Si Si O O Si O O Si O O O O O O O O O Si O Si Si O O O O Si Si O O Si Hf O O O Hf Hf O O O Hf O Hf O Hf Hf O O Hf Hf O O O O Hf O O O O Hf Hf O Hf Hf O O O O O O O O O Hf Hf Hf Hf O O O O O Hf O O Hf O O O O Hf O O O Hf Hf O O O Hf O O O U O Ti O O Ti O O Ti O O O U U U O O O O O O O O O O O O Ti", "tags": "1000101110101100011011011111001100111011010100010001010111100101000010001122121211112122222221222112121221121122111212221221111111121222112212211111111111111111111111111111", "positions_angstrom": [[9.097, 2.858, 13.233], [0.514, 7.755, 8.121], [7.578, 5.099, 6.159], [5.448, 2.96, 7.513], [9.828, 0.118, 11.319], [6.96, 9.418, 5.942], [9.248, 5.166, 12.022], [8.761, 3.61, 11.841], [2.596, 0.562, 9.595], [1.35, 4.02, 5.575], [9.241, 7.929, 11.771], [0.034, 3.964, 6.559], [1.2, 1.364, 9.808], [1.937, 10.194, 15.662], [3.249, 5.728, 5.805], [6.077, 6.374, 8.413], [7.47, 6.648, 5.585], [9.844, 6.285, 9.814], [10.114, 1.282, 10.186], [3.808, 7.034, 6.569], [6.01, 2.787, 10.874], [7.144, 3.745, 11.543], [5.039, 7.69, 5.74], [6.247, 9.073, 13.144], [2.361, 2.095, 17.51], [7.031, 1.625, 10.344], [5.005, 1.954, 11.868], [3.797, 5.009, 13.186], [6.71, 7.757, 7.846], [0.316, 5.029, 7.751], [6.763, 0.117, 9.822], [4.564, 0.394, 11.695], [4.504, 6.445, 7.943], [2.979, 3.756, 7.646], [7.659, 9.804, 12.734], [3.052, 0.234, 11.135], [9.584, 2.75, 10.687], [4.164, 3.02, 8.47], [9.904, 6.504, 11.409], [8.781, 4.798, 18.617], [4.05, 3.232, 5.322], [1.93, 5.908, 9.555], [5.555, 2.891, 5.907], [8.708, 9.439, 11.53], [9.461, 0.794, 8.753], [3.743, 1.508, 8.879], [9.966, 0.881, 7.224], [7.864, 9.493, 10.149], [0.534, 10.145, 6.911], [2.902, 4.169, 6.055], [2.411, 9.718, 8.65], [6.035, 6.317, 10.02], [6.595, 4.036, 5.395], [4.307, 3.902, 14.25], [0.008, 2.388, 6.947], [6.013, 7.916, 12.051], [5.133, 5.525, 12.429], [2.793, 4.718, 11.901], [3.624, 7.096, 11.1], [0.559, 6.25, 8.762], [9.084, 4.483, 5.993], [5.211, 6.727, 11.356], [1.488, 8.949, 7.565], [4.961, 3.557, 9.841], [8.576, 0.774, 6.413], [6.12, 1.372, 5.732], [6.996, 5.216, 7.694], [7.029, 0.372, 6.668], [2.347, 6.073, 11.106], [2.605, 8.134, 6.679], [6.599, 0.377, 8.292], [6.583, 7.89, 6.222], [6.807, 1.629, 18.85], [4.797, 8.575, 20.09], [6.044, 5.284, 24.691], [1.126, 0.036, 22.885], [1.083, 8.735, 19.146], [2.236, 8.783, 23.167], [9.31, 10.372, 15.412], [8.902, 3.534, 22.687], [1.034, 4.748, 17.529], [6.611, 5.239, 19.039], [8.391, 1.734, 20.786], [8.934, 3.736, 20.486], [3.602, 1.786, 24.656], [9.794, 5.584, 16.906], [-0.35, 0.032, 24.273], [3.656, 0.036, 22.691], [8.851, 1.785, 24.647], [2.239, 1.786, 23.176], [7.486, 5.283, 23.164], [8.849, 5.288, 24.643], [6.046, 8.779, 24.692], [6.918, 3.373, 19.784], [0.793, 1.784, 24.7], [4.901, 0.03, 24.276], [3.653, 3.533, 22.692], [0.357, 3.256, 19.76], [4.097, 1.743, 15.707], [6.372, 3.531, 22.885], [1.058, 5.344, 19.483], [4.9, 7.031, 24.27], [4.068, 8.833, 16.888], [4.9, 3.532, 24.277], [7.488, 1.783, 23.169], [2.386, 5.349, 21.005], [7.372, 7.184, 19.169], [1.123, 3.534, 22.886], [2.646, 1.582, 20.891], [1.081, 7.46, 16.223], [8.9, 7.032, 22.68], [6.372, 0.032, 22.882], [7.636, 5.382, 21.014], [1.795, 2.799, 14.338], [3.806, -0.116, 20.593], [-0.352, 3.534, 24.275], [6.486, 8.997, 19.18], [2.236, 5.285, 23.17], [0.792, 5.286, 24.694], [8.904, 0.037, 22.685], [4.962, 10.104, 13.068], [3.65, 7.031, 22.686], [6.045, 1.78, 24.696], [3.61, 6.925, 20.57], [2.275, 7.087, 19.078], [-0.248, 8.584, 20.65], [9.156, -0.14, 20.692], [5.695, 0.532, 20.178], [-0.01, 2.525, 16.066], [2.421, 8.835, 21.028], [6.979, 2.378, 14.898], [-0.352, 7.033, 24.267], [7.679, 8.851, 21.012], [1.119, 7.034, 22.875], [3.603, 8.781, 24.642], [7.486, 8.782, 23.162], [1.547, 1.738, 19.268], [8.222, 1.432, 17.241], [6.37, 7.033, 22.874], [0.794, 8.78, 24.692], [8.944, 6.984, 20.489], [8.852, 8.784, 24.637], [3.601, 5.286, 24.647], [0.263, 0.309, 19.606], [2.427, 3.529, 15.832], [2.692, 10.285, 18.825], [8.645, 10.07, 17.084], [0.992, 6.593, 11.893], [8.322, 4.248, 16.031], [1.21, 6.71, 14.563], [6.074, 3.282, 17.457], [0.258, 5.282, 15.024], [6.991, 7.361, 15.941], [0.467, 8.323, 14.001], [-0.219, 9.336, 17.531], [-0.224, 6.897, 18.75], [6.022, 4.25, 15.785], [3.822, 10.607, 16.599], [8.858, 2.301, 15.257], [8.033, -0.16, 19.002], [4.924, 5.737, 19.791], [5.57, 0.385, 17.733], [7.179, 8.856, 17.149], [5.39, 10.148, 10.51], [6.432, 5.694, 14.684], [2.917, 6.013, 14.144], [8.708, 7.083, 15.941], [3.748, 4.454, 16.764], [6.322, 8.484, 14.628], [-0.341, 5.414, 20.92], [6.253, 6.008, 17.107], [0.472, 9.189, 15.582]]}, "run_times": ["melt and quench of 2 cells with the learned potential PET-MAD, 64 runs (172 atoms): 2,239 to 7,518 s each on 4 vCPUs (AMD EPYC, Intel Xeon).", "r²SCAN relaxation, 127 runs (172 atoms): 419 to 7,161 s each on 16 vCPUs (AMD EPYC, Intel Xeon).", "HSE06 single point, 3 runs (172 atoms): 728 to 854 s each on 16 vCPUs (AMD EPYC)."]}